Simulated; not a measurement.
{"material": "amorphous SiO₂/largely crystalline HfO₂ with an oxide layer of 50% Al and 50% Sc", "family": "dipole layers between amorphous silica and largely crystalline hafnia", "design": {"dopant": "Sc", "codopant": "Al", "share": 50}, "added_cations_1e14_per_cm2": {"Al": 3.63, "Sc": 3.63}, "method": "Learned potentials made this structure. NEP89 quenched the two films, and PET-MAD relaxed them, and then, with every mass set to 25 u, melted the middle of the stack at 5000 K, held it at 3200 K for 4.5 ps, cooled it to 1400 K in 9 ps and then to 100 K, and relaxed it. r²SCAN in our DFT code at 500 eV (PAW, Γ point, dipole correction) then relaxed it for up to 12 steps, towards 0.12 eV/Å. Atoms tagged 0 stayed where the potentials put them, and those tagged 2 moved as one body. The undoped stacks' and crystalline oxides' values were calculated beforehand in our DFT code, with the same PAW files. A threshold shift is the vacuum step of a blank, which is the same stack with a layer of HfO₂, less this stack's.", "check_against_measurements": {"summary": "This method missed its check against measured shifts twice. At first, against the stack with no layer, only three of La, Al, Y, Mg and Sc had the right sign, where four were asked. The blank was brought in after that, and Ti, Ta, Sr and three lanthanides were tried, the last with Y standing in for them in the melt. Differences between layers were then 0.32 V off (root mean square), where 0.25 was allowed and predicting no change gives 0.44. Against the blank, ten of the 11 shifts were too negative, and two of the three measured as positive weren't reproduced. The most negative shift was about twice the largest reported for it, and for the four new elements with negative measured shifts, differences were no better than predicting none. So the check supports a large change's direction, and not its size. Most measured doses are unknown, and two values are inferred from abstracts. The other elements, and the gap, thickness and energy, are unchecked.", "properties": {"threshold shift": {"bar": "missed, with differences between layers 0.32 V off, where 0.25 was allowed and predicting no change gives 0.44, and two of three measured positive shifts not reproduced", "least_change_taken_as_resolved": "0.75 V"}}}, "limits": "There is no silicon channel, gate metal or fixed charge, and the layer was put at the interface by hand. The potentials have no explicit long-range electrostatics. PET-MAD's energies favour large dipoles more than r²SCAN's do, so it probably exaggerates differences between layers. The slab's free faces can set its gap. The melt's height is fixed by an assumed volume for each oxide, which the added thickness mostly repeats.", "zero_of_the_shifts": "The blank only adds HfO₂ to HfO₂, which should shift nothing, yet its vacuum step lies 0.26 ± 0.05 V from that of the stack with no layer, for an unknown cause. So the zero of these shifts is unsure by about that much, and those from the blank were mostly more negative than the measured ones. This layer's mean shift is negative from the blank and positive from the stack with no layer, so the calculation doesn't show which way it moves a threshold.", "cells": 127, "threshold_shift_V": {"mean": -0.108, "standard_error": 0.071}, "added_thickness_angstrom": {"mean": 2.035, "standard_error": 0.024}, "slab_gap_r2SCAN_plus_HSE06_opening_eV": {"mean": 5.064, "standard_error": 0.089}, "energy_per_cation_from_crystalline_oxide_eV": {"mean": 0.355, "standard_error": 0.03}, "single_cells_shifts_V": [0.39, -0.75, -0.42, 0.69, 1.01, -0.01, -0.42, -1.13, -0.31, -1.07, 0.61, 0.27, -1.58, -0.41, -0.17, 0.26, -0.19, -0.57, -1.89, 0.38, 0.29, -0.03, 0.83, 0.91, -0.3, -0.41, -0.95, -0.13, 0.32, 1.5, -0.45, -0.63, -1.23, 0.17, -0.27, 0.26, -0.17, 0.17, 0.72, -1.25, 1.23, 1.15, -0.36, -0.64, -0.11, 0.72, -0.54, 0.78, 0.07, -0.47, -0.91, 0.8, 0.59, 0.02, 1.95, 0.28, 0.55, -1.08, -0.03, -1.43, -0.43, -1.78, 0.11, 0.57, 0.99, -0.79, -1.5, -0.1, -1.61, 0.03, -1.54, 0.81, 0.48, -0.84, -0.05, -0.29, 0.37, 0.17, -1.41, 0.15, 0.59, -0.28, -1.71, 1.01, 0.64, -0.96, -0.64, 0.08, 0.65, -0.25, -1.2, 0.15, 0.69, 1.51, 0.65, -0.37, -0.85, -0.73, 0.44, -1.09, -0.77, -1.12, -0.14, -1.25, 0.41, 0.11, 0.44, 0.65, -0.85, 0.37, -0.41, -0.34, 0.2, 1.15, 0.35, -0.05, 0.18, -0.6, 1.4, 0.13, -0.04, -1.26, -1.12, 0.57, -0.8, 1.59, -0.77], "report": "Means over 127 cells, each ± its standard error. Learned potentials melted, quenched and relaxed them, and r²SCAN relaxed their middles further.\nLeft out: 1 because the gap was under 0.2 eV.\nThreshold shift from the blank: −0.11 ± 0.07 V. Single cells scatter by 0.80 V, with quartiles of −0.68, −0.05 and +0.44 V.\nThat is a dipole of −0.04 ± 0.03 D for each added cation, counted positive where the hafnia's side is positive.\nFrom the stack with no layer, the shift would be +0.16 ± 0.08 V. The check against measurements didn't settle which zero is better.\nFormal ionic charges on the same atoms, with no electronic screening, would give −0.13 ± 0.28 V from the blank.\nIn 4 of the cells, HSE06 at fixed atoms moves the shift by +0.01 ± 0.03 V. That isn't included.\nMeasured with Al alone, in other stacks: +40 mV for each 10¹⁴/cm² (Suarez-Segovia et al., IEEE Electron Device Letters), and +0.12 V for 0.56 nm of its oxide (Zheng et al., IEEE Transactions on Electron Devices, 2022).\nMeasured with Sc alone, in other stacks: −0.05 V for a whole film of its oxide, with fixed charge taken out (Adachi et al., ECS Transactions 11(4), 157, 2007).\nAl: effective coordination number 4.1, with Al–O bonds of 1.79 Å. Of its oxygens, 40% also bind Si and 56% Hf. Its depths have a standard deviation of 1.8 Å.\nSc: effective coordination number 4.7, with Sc–O bonds of 2.06 Å. Of its oxygens, 39% also bind Si and 61% Hf. Its depths have a standard deviation of 1.8 Å.\nAgainst the stack with no layer, Si–O–Si bridges change by −2.5 ± 0.2 a cell, and oxygens on just one Si by +5.0 ± 0.4. Against the blank, whose HfO₂ itself opens about two bridges, they change by −0.5 ± 0.2 and +0.9 ± 0.4.\nThickness added to the stack with no layer: +2.04 ± 0.02 Å. The melt was held 2.05 Å taller, by an assumed 28.2 Å³ for each added cation with its oxygen, so this thickness mostly repeats an input.\nGap of the whole slab: 5.06 ± 0.09 eV, against 5.09 in the blank. It is r²SCAN's mean of 3.95 eV, plus the 1.11 eV that HSE06 adds in 4 of the cells.\nIn r²SCAN the highest filled state lies 95% on O, with 25% in the two unmelted outer layers. In r²SCAN the lowest empty state lies 44% on Hf, 38% on O, 16% on Sc, with 54% in the two unmelted outer layers. A state's shares are as our DFT code divides it among the atoms, and another division would give other shares.\nEnergy to take in a cation from Al₂O₃ (space group 167, relaxed in r²SCAN in VASP) and Sc₂O₃ (space group 206, relaxed in r²SCAN in VASP): +0.35 ± 0.03 eV. It includes what the fast quench leaves in the glass.\nr²SCAN's root mean square force on the melted atoms was 0.18 eV/Å before it relaxed them. The largest force left in a cell has a median of 0.10 eV/Å, and is at most 3.90.", "run_times": ["melt and quench of 2 cells with the learned potential PET-MAD, 64 runs (164 atoms): 2,060 to 5,225 s each on 4 vCPUs (AMD EPYC, Intel Xeon).", "r²SCAN relaxation in our DFT code, 128 runs (164 atoms): 98 to 963 s each on 16 vCPUs (AMD EPYC, Intel Xeon).", "HSE06 single point in our DFT code, 4 runs (164 atoms): 377 to 1,376 s each on 16 vCPUs (AMD EPYC, Intel Xeon)."]}